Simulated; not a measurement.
{"formula": "K2Os3NbO12", "space_group": "C2", "property": "electric field gradients and quadrupole couplings", "method": {"name": "r²SCAN", "program": "dft", "known_error": "These runs use the DFT code's usual PAW data, as the ground state did."}, "notes": ["The gradients are for atoms at rest. Vzz is the tensor's principal value of largest size. A coupling is the size of eQVzz/h, for the isotope's tabulated quadrupole moment Q (Stone, IAEA, INDC(NDS)-0833, 2021). A site's number counts its element's sites in the structure's order.", "Spin–orbit coupling is left out, which can move the gradients at and beside Os. In our tests it moved some heavy elements' by next to nothing, and Bi's in Bi₂Se₃ by over half.", "The gradients are those of the magnetic state, whose order, uneven filling of the orbitals or slight distortion can give a site a gradient or an asymmetry that the structure's symmetry forbids. Where it makes a site's atoms differ, the largest is given. An NQR line leaves out the hyperfine field of that order, which would split it.", "The gradient at Os depends on how its open d shell is filled, which spin–orbit coupling, left out here, can change. In our tests on four salts of Fe with nearly degenerate d orbitals, the splittings were mostly 1.6 to 3 times too large.", "The remaining notes are on the crystal's structure and ground state.", "The magnetic orders were compared without spin–orbit coupling, which is strong on Os, and can change which is lowest.", "r²SCAN can choose the wrong magnetic order, or give one to a crystal that really has none."], "caution": "Some of these results are doubtful; see the notes after them.", "structure": {"cell": {"a": 12.341, "b": 7.194, "c": 7.26, "beta": 124.25}, "sites": [["K", "4c", 0.109, 0, 0.3547], ["Os", "2a", 0, 0.4257, 0], ["Os", "4c", 0.2424, 0.1771, 0.9812], ["Nb", "2b", 0, 0.4561, 0.5], ["O", "4c", 0.0674, 0.4193, 0.3127], ["O", "4c", 0.1163, 0.2215, 0.0466], ["O", "4c", 0.1226, 0.2214, 0.6814], ["O", "4c", 0.1241, 0.6085, 0.0543], ["O", "4c", 0.1311, 0.6229, 0.6953], ["O", "4c", 0.1905, 0.9215, 0.9527]], "relaxed_in": "r²SCAN", "starting_structure": "a calculated one from the Alexandria database"}, "values": {"sites": {"K": {"Vzz_1e21_V_per_m2": -0.86, "asymmetry": 0.83, "isotope": "39K", "quadrupole_coupling_size_MHz": 1.26, "highest_NQR_line_MHz": 0.697}, "Os1": {"Vzz_1e21_V_per_m2": -6.93, "asymmetry": 0.49, "Vzz_axis": "at 61° to its shortest bond (to O)", "isotope": "189Os", "quadrupole_coupling_size_MHz": 144, "highest_NQR_line_MHz": 74.9}, "Os2": {"Vzz_1e21_V_per_m2": -22.9, "asymmetry": 0.31, "Vzz_axis": "at 80° to its shortest bond (to O)", "isotope": "189Os", "quadrupole_coupling_size_MHz": 477, "highest_NQR_line_MHz": 242}, "Nb": {"Vzz_1e21_V_per_m2": -4.09, "asymmetry": 0.97, "isotope": "93Nb", "quadrupole_coupling_size_MHz": 31.7, "highest_NQR_line_MHz": 4.85}, "O1": {"Vzz_1e21_V_per_m2": 5.43, "asymmetry": 0.17, "isotope": "17O", "quadrupole_coupling_size_MHz": 3.36, "highest_NQR_line_MHz": 1.0}, "O2": {"Vzz_1e21_V_per_m2": 7.52, "asymmetry": 0.54, "isotope": "17O", "quadrupole_coupling_size_MHz": 4.66, "highest_NQR_line_MHz": 1.33}, "O3": {"Vzz_1e21_V_per_m2": -5.3, "asymmetry": 0.89, "isotope": "17O", "quadrupole_coupling_size_MHz": 3.28, "highest_NQR_line_MHz": 0.883}, "O4": {"Vzz_1e21_V_per_m2": 5.86, "asymmetry": 0.32, "isotope": "17O", "quadrupole_coupling_size_MHz": 3.63, "highest_NQR_line_MHz": 1.07}, "O5": {"Vzz_1e21_V_per_m2": 4.28, "asymmetry": 0.3, "isotope": "17O", "quadrupole_coupling_size_MHz": 2.65, "highest_NQR_line_MHz": 0.781}, "O6": {"Vzz_1e21_V_per_m2": 7.8, "asymmetry": 0.15, "isotope": "17O", "quadrupole_coupling_size_MHz": 4.83, "highest_NQR_line_MHz": 1.44}}}, "ground_state": {"method": "r²SCAN", "program": "dft", "energy_above_hull_meV_per_atom": 39, "magnetic_order": "antiferromagnetic"}, "notes_on_the_results": {"notes": ["By Löwdin's projections in the DFT code, Os1's d orbitals hold 5.67 electrons, and dxy + dx²−y² − (dxz + dyz)/2 − dz² is −0.05, with z along the axis of Vzz; Os2's d orbitals hold 5.63 electrons, and dxy + dx²−y² − (dxz + dyz)/2 − dz² is −0.27, with z along the axis of Vzz. These counts move charge from anions to cations, so they compare only between sites with like neighbours, and to about 0.03 electron. A positive imbalance makes Vzz more positive, but uneven p orbitals, which aren't counted, often outweigh it.", "We haven't compared a gradient at Os1 and Os2 with measurement, so the known error doesn't cover it.", "Where the asymmetry is near 1, Vzz's sign and axis say little.", "The remaining notes are on the crystal's structure and ground state.", "The crystal's relaxation began in space group R-3m with 18 atoms in the primitive cell, and didn't keep that symmetry.", "Against the structure on which the magnetic orders were first compared, the lowest one's relaxation shifts atoms by up to 0.52 Å.", "Without a U, the gap in r²SCAN of a compound with moments on an open d shell can be several times too narrow."]}, "run_times": {"this_property": ["r²SCAN single point with electric field gradients (36 atoms, 196 k-points, spin-polarised): 3.2 min on 16 vCPUs (Intel Xeon).", "r²SCAN single point with electric field gradients on a coarser k-mesh as a check (36 atoms, 96 k-points, spin-polarised): 1.9 min on 16 vCPUs (Intel Xeon).", "r²SCAN single point (36 atoms, 256 k-points, spin-polarised): 5.1 min on 16 vCPUs (Intel Xeon).", "Together these used 2.7 vCPU-hours."]}}